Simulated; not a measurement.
{"series": "Binding of L, with a charge of −1, to give Fe(II) with 4 × L, at a net charge of −2", "what_changes": "the ligand L", "about": "These values are gathered from the members' own records, and the series may have further members that aren't given here. A pair of members is compared in the methods that have both. The methods disagree on it if two put it in opposite orders, each by more than any stated margin, and it's otherwise too close to tell if one is within that margin. Signs are counted likewise. A percentage is null where the mean size is within the margin. Agreement between methods doesn't show that they're right.", "quantities": [{"quantity": "log₁₀ K of binding, with 12 outer waters", "methods_and_checks": ["Single points in def2-TZVPD and SMD water, with any CCSD(T) in a local approximation (DLPNO) and near its basis limit, on B3LYP-D4's structures and vibrations of the lowest forms that a learned potential proposed, at 25 °C. Any CCSD(T) has ωB97M-V's outer waters. All methods share their arrangements, which scatter by about 6 kJ/mol a solute, so small differences between members may be chance. Against 553 binding constants that were measured, or follow from measured constants, ωB97M-V's values with 12 outer waters were 2.5 powers of ten off on average (50% of their mean size), with a mean error of +1.8. The other methods' average misses were: PBE0-D3(BJ) 3.3, r²SCAN-D4 2.9, CCSD(T) 2.5 (on 131). Between like-charged cases that differ only in the ion or the ligand, the 2741 changes were off by 67% of their measured mean size, and 92% of the 1754 of a power of ten or more had the right sign. Within one oxidation state, the 2708 changes were off by 67% of their measured mean size, and 92% of the 1736 of a power of ten or more had the right sign. The check of ωB97M-V, whose marks were 2 powers of ten, 50% and 85%, was missed."], "members": [{"member": "chloride, as Cl⁻", "note": "[FeCl₃(H₂O)₃]⁻ + Cl⁻ ⇌ [FeCl₄]²⁻ + 3 H₂O.", "ωB97M-V": -6.5, "PBE0-D3(BJ)": -2.8, "r²SCAN-D4": -5.3}, {"member": "cyanide, as CN⁻", "note": "[Fe(CN)₃(H₂O)₃]⁻ + CN⁻ ⇌ [Fe(CN)₄(H₂O)₂]²⁻ + H₂O. Its record lists a doubt.", "ωB97M-V": 5.3, "PBE0-D3(BJ)": 5.4, "r²SCAN-D4": 21.7}, {"member": "fluoride, as F⁻", "note": "[FeF₃(H₂O)₃]⁻ + F⁻ ⇌ [FeF₄(H₂O)₂]²⁻ + H₂O. Its record lists a doubt.", "ωB97M-V": -3.6, "PBE0-D3(BJ)": -4.0, "r²SCAN-D4": -3.7}], "agreement": {"margin": 0.5, "all methods": {"on_each_member's_sign": {"agree": 3, "disagree": 0}, "on_each_pair's_order": {"agree": 2, "disagree": 1}}, "PBE0-D3(BJ) against ωB97M-V": {"on_each_member's_sign": {"agree": 3, "disagree": 0}, "on_each_pair's_order": {"agree": 2, "disagree": 1}, "mean_difference": 1.13, "mean_absolute_difference_as_percent_of_the_mean_size": 27.3, "mean_absolute_difference_in_changes_between_members_as_percent_of_their_mean_size": 34.7}, "r²SCAN-D4 against ωB97M-V": {"on_each_member's_sign": {"agree": 3, "disagree": 0}, "on_each_pair's_order": {"agree": 3, "disagree": 0}, "mean_difference": 5.83, "mean_absolute_difference_as_percent_of_the_mean_size": 114.9, "mean_absolute_difference_in_changes_between_members_as_percent_of_their_mean_size": 139.8}}}, {"quantity": "log₁₀ K of binding, with no outer waters", "methods_and_checks": ["Single points in def2-TZVPD and SMD water, with any CCSD(T) in a local approximation (DLPNO) and near its basis limit, on B3LYP-D4's structures and vibrations of the lowest forms that a learned potential proposed, at 25 °C. Each species' form was chosen by ωB97M-V, allowing for outer waters, and so needn't be its lowest without them, or in another method. Against 553 binding constants that were measured, or follow from measured constants, ωB97M-V's values with no outer waters were 9.3 powers of ten off on average (185% of their mean size), with a mean error of +9.3. The other methods' average misses were: PBE0-D3(BJ) 10.0, r²SCAN-D4 10.1, LC-ωPBE-D3(BJ) 10.4, CCSD(T) 9.1 (on 188). Between like-charged cases that differ only in the ion or the ligand, the 2741 changes were off by 121% of their measured mean size, and 93% of the 1754 of a power of ten or more had the right sign. Within one oxidation state, the 2708 changes were off by 120% of their measured mean size, and 93% of the 1736 of a power of ten or more had the right sign. The check of ωB97M-V, whose marks were 2 powers of ten, 50% and 85%, was missed."], "members": [{"member": "chloride, as Cl⁻", "note": "[FeCl₃(H₂O)₂]⁻ + Cl⁻ ⇌ [FeCl₄]²⁻ + 2 H₂O.", "ωB97M-V": 5.2, "PBE0-D3(BJ)": 6.5, "r²SCAN-D4": 5.9, "LC-ωPBE-D3(BJ)": 6.9}, {"member": "cyanide, as CN⁻", "note": "[Fe(CN)₃(H₂O)₃]⁻ + CN⁻ ⇌ [Fe(CN)₄(H₂O)₂]²⁻ + H₂O. Its record lists a doubt.", "ωB97M-V": 6.4, "PBE0-D3(BJ)": 6.7, "r²SCAN-D4": 21.7, "LC-ωPBE-D3(BJ)": 12.3}, {"member": "fluoride, as F⁻", "note": "[FeF₃(H₂O)₂]⁻ + F⁻ ⇌ [FeF₄]²⁻ + 2 H₂O. Its record lists a doubt.", "ωB97M-V": 8.9, "PBE0-D3(BJ)": 9.7, "r²SCAN-D4": 10.7, "LC-ωPBE-D3(BJ)": 9.3}], "agreement": {"margin": 0.5, "all methods": {"on_each_member's_sign": {"agree": 3, "disagree": 0}, "on_each_pair's_order": {"agree": 1, "disagree": 1, "too_close_to_tell": 1}}, "PBE0-D3(BJ) against ωB97M-V": {"on_each_member's_sign": {"agree": 3, "disagree": 0}, "on_each_pair's_order": {"agree": 2, "disagree": 0, "too_close_to_tell": 1}, "mean_difference": 0.8, "mean_absolute_difference_as_percent_of_the_mean_size": 11.7, "mean_absolute_difference_in_changes_between_members_as_percent_of_their_mean_size": 27.0}, "r²SCAN-D4 against ωB97M-V": {"on_each_member's_sign": {"agree": 3, "disagree": 0}, "on_each_pair's_order": {"agree": 2, "disagree": 1}, "mean_difference": 5.93, "mean_absolute_difference_as_percent_of_the_mean_size": 86.8, "mean_absolute_difference_in_changes_between_members_as_percent_of_their_mean_size": 394.6}, "LC-ωPBE-D3(BJ) against ωB97M-V": {"on_each_member's_sign": {"agree": 3, "disagree": 0}, "on_each_pair's_order": {"agree": 2, "disagree": 1}, "mean_difference": 2.67, "mean_absolute_difference_as_percent_of_the_mean_size": 39.0, "mean_absolute_difference_in_changes_between_members_as_percent_of_their_mean_size": 148.6}}}, {"quantity": "the product's shortest bond from the centre to that ligand, in Å", "methods_and_checks": ["B3LYP-D4 in C-PCM water, with no outer waters. Each species' form was chosen by ωB97M-V, allowing for outer waters, and so needn't be its lowest without them, or in another method."], "members": [{"member": "chloride, as Cl⁻", "note": "In [FeCl₄]²⁻.", "B3LYP-D4": 2.357}, {"member": "cyanide, as CN⁻", "note": "In [Fe(CN)₄(H₂O)₂]²⁻.", "B3LYP-D4": 1.904}, {"member": "fluoride, as F⁻", "note": "In [FeF₄]²⁻.", "B3LYP-D4": 1.967}]}]}